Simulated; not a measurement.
{"formula": "PdAl2", "space_group": "I4/mmm", "property": "plasma frequency and Fermi velocity", "method": {"name": "r²SCAN", "program": "The DFT code and BoltzTraP2 26.3.1", "known_error": "In our tests on 28 metals, its plasma frequencies missed the measured ones by 13% in the median and were mostly too high, most of all in the magnets Fe and FeSn, at 1.7 and 2.6 times the measured."}, "notes": ["BoltzTraP2 interpolated the bands from 387 irreducible k-points. The sums over the Fermi surface are at 300 K, without spin–orbit coupling. The plasma frequency is Drude's, unscreened. All electrons are taken to have one mean free path λ, which isn't calculated. Correlations that make electrons heavier are left out."], "caution": "The crystal's structure or ground state is in some doubt; see the notes after the results.", "values": {"plasma_frequency_eV": 6.35, "rms_fermi_velocity_1e5_m_per_s": 10.5, "resistivity_times_mean_free_path_1e-16_ohm_m2": 13.1, "lowest_plasma_frequency_eV": 3.78, "highest_plasma_frequency_eV": 7.31, "resistivity_times_mean_free_path_along_best_axis_1e-16_ohm_m2": 10.0, "resistivity_times_mean_free_path_along_worst_axis_1e-16_ohm_m2": 33.2}, "structure": {"cell": {"a": 3.317, "c": 8.13}, "sites": [["Pd", "2a", 0, 0, 0], ["Al", "4e", 0, 0, 0.3381]], "relaxed_in": "r²SCAN", "starting_structure": "a calculated one from the Alexandria database"}, "ground_state": {"method": "r²SCAN", "program": "dft", "energy_above_hull_meV_per_atom": 83, "magnetic_order": "none"}, "notes_on_the_results": {"notes": ["The plasma frequency is 7.31 eV in the ab plane and 3.78 along c, with a root mean square of 6.35. On their own k-mesh, these sums have 0.21 states per eV and atom at the Fermi level.", "The resistivity times λ is 10.0 × 10⁻¹⁶ Ω m² in the ab plane and 33.2 along c, with a harmonic mean of 13.1.", "The remaining notes are on the crystal's structure and ground state.", "Another structure of this formula, one from the Materials Project in space group Fm-3m, lies 44 meV per atom below the crystal."]}, "run_times": {"this_property": ["r²SCAN single point with band energies, 3 runs (3 atoms, 972 k-points): from 7 s (bands at 153 k-points) to 8 s (bands at 387 k-points) on 4 vCPUs (Intel Xeon), summing to 22 s.", "BoltzTraP2, band interpolation and Boltzmann transport, 2 runs (3 atoms, 3 bands): 5 s (153 irreducible k-points) and 6 s (387 irreducible k-points) on 4 vCPUs (AMD EPYC).", "Together these used 2.2 vCPU-minutes."]}}